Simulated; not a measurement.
{"material": "amorphous Ta₀.₇Zr₀.₃O₂.₃₅ on SiGe", "family": "amorphous insulators on silicon, germanium and other cubic channels", "design": {"channel": "SiGe", "host": "Ta", "guest": "Zr", "share": 0.3, "nitrogen": 0}, "what": "one cell of amorphous Ta₀.₇Zr₀.₃O₂.₃₅", "formula": "Ta20Zr9O68", "method": "Quenched from the melt with the learned potential PET-MAD, which also gave the vibrations, and relaxed with its cell in r²SCAN (our DFT code). The gap with vibrations is from one snapshot, so its difference from the gap at rest is noisy. A gap is at Γ. It passes over one filled level for every 20 anions, and up to as many empty ones that are spread over fewer than ten atoms. The optical permittivity is from r²SCAN in VASP.", "check_against_measurements": {"summary": "This method failed its check, against internal photoemission from one group on 12 channels and photoemission from seven groups on silicon. Between channels, a change in the insulator's conduction edge over the channel's valence edge was 0.68 eV off (root mean square), where 0.5 was allowed and predicting no change gives 0.70. A change of insulator was 0.69 eV off for electrons, against 0.64, and 0.87 for holes, against 0.92. Without silica, both were about twice as far off as predicting no change. Against internal photoemission, the conduction edges of insulators other than silica lay 0.5 eV too low on silicon, on average, and 0.5 eV too high on germanium. Barriers for holes were 0.7 eV too high on average, and Al₂O₃'s and HfO₂'s on silicon 0.9 to 2.3 eV too high. Nine of the alloy channels weren't compared, SiGe among them. The channel's gap, which the barrier for electrons subtracts, is unchecked, as are the density, the permittivity and the bonds.", "properties": {}}, "caveats": ["By our own rule, a cell is partly crystallised if its cations' strongest Bragg peak is over half a perfect crystal's. Glassy ones have 0.15 to 0.4 of it, and some lie between.", "The hybrid's gaps of these glasses can miss those of real films by about 2 eV either way. Silica's is 9.9 eV against a measured 8.9 (Afanas'ev and Stesmans, 2000)."], "quench_ps": 14.4, "partly_crystallised": false, "density_g_cm3": 6.739, "optical_permittivity_zz": 4.239, "gap_ev": {"r2scan": 4.125, "hse06": 5.197, "dielectric_dependent_pbe0": 5.834, "dielectric_dependent_pbe0_with_vibrations": 5.458}, "cations": {"Ta": {"anions_around": 5.85, "median_bond_angstrom": 1.977}, "Zr": {"anions_around": 6.333, "median_bond_angstrom": 2.135}}, "largest_force_left_ev_angstrom": 0.045, "structure_from_learned_potential": {"lattice_angstrom": [[11.151, 0.0, 0.0], [0.0, 11.151, 0.0], [0.0, 0.0, 11.151]], "sites_fractional": [["O", 0.6245, 0.9128, 0.7126], ["Ta", 0.1176, 0.7773, 0.1931], ["O", 0.6383, 0.1588, 0.7161], ["O", 0.7188, 0.5747, 0.0074], ["Ta", 0.0658, 0.6914, 0.8846], ["O", 0.9653, 0.5618, 0.7917], ["O", 0.4546, 0.2907, 0.6135], ["O", 0.1459, 0.4564, 0.5858], ["O", 0.541, 0.1989, 0.3797], ["O", 0.2125, 0.5879, 0.3525], ["O", 0.6711, 0.5051, 0.7765], ["O", 0.5862, 0.7933, 0.9627], ["O", 0.4632, 0.0926, 0.1691], ["O", 0.9554, 0.4232, 0.12], ["Ta", 0.5368, 0.0421, 0.6547], ["Ta", 0.6285, 0.6424, 0.3129], ["O", 0.6635, 0.3572, 0.5589], ["O", 0.5428, 0.6722, 0.1681], ["Ta", 0.2222, 0.0689, 0.4945], ["O", 0.7914, 0.597, 0.5913], ["O", 0.8054, 0.2961, 0.3777], ["O", 0.4464, 0.629, 0.3662], ["Zr", 0.3467, 0.4995, 0.2504], ["Ta", 0.443, 0.0509, 0.0089], ["Ta", 0.5218, 0.3516, 0.4386], ["O", 0.7876, 0.3238, 0.7932], ["O", 0.3254, 0.1663, 0.9682], ["O", 0.3489, 0.5323, 0.072], ["O", 0.2998, 0.7229, 0.2007], ["O", 0.3759, 0.9008, 0.0265], ["O", 0.2151, 0.3773, 0.228], ["O", 0.7688, 0.5325, 0.2854], ["Zr", 0.8658, 0.5819, 0.1269], ["Ta", 0.8392, 0.4893, 0.7184], ["O", 0.4789, 0.3636, 0.8682], ["O", 0.7511, 0.744, 0.8058], ["Zr", 0.702, 0.7643, 0.6099], ["O", 0.5498, 0.6826, 0.6935], ["O", 0.3122, 0.7902, 0.7874], ["Zr", 0.5919, 0.3366, 0.7385], ["O", 0.0142, 0.7083, 0.5134], ["O", 0.1466, 0.7738, 0.0202], ["O", 0.3244, 0.0773, 0.3699], ["O", 0.8354, 0.0387, 0.8212], ["O", 0.1797, 0.8301, 0.3545], ["Zr", 0.0115, 0.8637, 0.5885], ["O", 0.1953, 0.5879, 0.8611], ["O", 0.0762, 0.1775, 0.0462], ["O", 0.4295, 0.8778, 0.3348], ["O", 0.6224, 0.5076, 0.4295], ["Zr", 0.4157, 0.7211, 0.0554], ["Ta", 0.0811, 0.317, 0.1513], ["Zr", 0.3286, 0.4633, 0.9017], ["O", 0.3563, 0.4072, 0.4555], ["O", 0.0316, 0.228, 0.2852], ["O", 0.8054, 0.9335, 0.0461], ["O", 0.4943, 0.4059, 0.2742], ["Ta", 0.8086, 0.9049, 0.207], ["Zr", 0.9215, 0.1519, 0.4047], ["O", 0.1776, 0.0394, 0.8414], ["Ta", 0.7952, 0.4425, 0.4485], ["O", 0.603, 0.0492, 0.9569], ["Ta", 0.2874, 0.3636, 0.6154], ["Ta", 0.6315, 0.6444, 0.8836], ["O", 0.7717, 0.7395, 0.2184], ["Ta", 0.0978, 0.569, 0.471], ["Ta", 0.1683, 0.2121, 0.9071], ["O", 0.1895, 0.9293, 0.6081], ["Ta", 0.2837, 0.9546, 0.7525], ["Ta", 0.5089, 0.0286, 0.3242], ["Ta", 0.8719, 0.1804, 0.7464], ["O", 0.3584, 0.0536, 0.6163], ["O", 0.6427, 0.9578, 0.2484], ["O", 0.2532, 0.3139, 0.7792], ["O", 0.8415, 0.0264, 0.3245], ["Ta", 0.3299, 0.7525, 0.3992], ["O", 0.4325, 0.0139, 0.8105], ["O", 0.3615, 0.5088, 0.6964], ["Zr", 0.712, 0.9206, 0.8932], ["O", 0.2512, 0.6698, 0.5513], ["O", 0.0455, 0.8064, 0.7615], ["O", 0.6576, 0.7531, 0.4332], ["O", 0.4147, 0.8031, 0.5516], ["Ta", 0.3803, 0.6831, 0.6729], ["O", 0.2009, 0.2239, 0.5499], ["O", 0.0246, 0.2189, 0.8011], ["O", 0.9641, 0.4922, 0.4072], ["O", 0.4552, 0.6167, 0.8983], ["O", 0.8838, 0.1464, 0.5867], ["O", 0.8392, 0.8764, 0.5931], ["O", 0.5699, 0.0118, 0.4962], ["O", 0.8957, 0.3933, 0.5959], ["O", 0.9859, 0.8838, 0.2017], ["O", 0.0252, 0.6461, 0.2134], ["O", 0.9368, 0.6755, 0.9915], ["O", 0.0561, 0.0276, 0.4645], ["O", 0.1817, 0.3651, 0.9898]]}, "structure_after_r2scan": {"lattice_angstrom": [[10.762, 0.096, 0.045], [0.096, 11.573, -0.212], [0.045, -0.212, 10.941]], "sites_fractional": [["O", 0.6296, 0.9243, 0.7008], ["Ta", 0.117, 0.7752, 0.203], ["O", 0.6607, 0.1635, 0.7339], ["O", 0.7197, 0.588, 0.0008], ["Ta", 0.0778, 0.6893, 0.875], ["O", 0.9711, 0.5608, 0.7979], ["O", 0.4519, 0.2298, 0.6674], ["O", 0.1642, 0.4257, 0.5762], ["O", 0.5634, 0.1908, 0.3579], ["O", 0.2232, 0.5972, 0.3511], ["O", 0.6723, 0.5106, 0.7757], ["O", 0.5708, 0.796, 0.9587], ["O", 0.4675, 0.0875, 0.1716], ["O", 0.9603, 0.4412, 0.0998], ["Ta", 0.5275, 0.0654, 0.6649], ["Ta", 0.6275, 0.6492, 0.3027], ["O", 0.6308, 0.3652, 0.5698], ["O", 0.5212, 0.66, 0.1624], ["Ta", 0.2099, 0.0707, 0.4875], ["O", 0.789, 0.5938, 0.5867], ["O", 0.7712, 0.3216, 0.3778], ["O", 0.4484, 0.6378, 0.3751], ["Zr", 0.3584, 0.518, 0.2362], ["Ta", 0.4385, 0.0478, 0.0097], ["Ta", 0.5612, 0.3469, 0.4046], ["O", 0.7973, 0.3325, 0.7838], ["O", 0.3294, 0.167, 0.9698], ["O", 0.3214, 0.5545, 0.0654], ["O", 0.2997, 0.7554, 0.222], ["O", 0.3615, 0.9102, 0.0398], ["O", 0.2219, 0.3963, 0.2339], ["O", 0.781, 0.5477, 0.2734], ["Zr", 0.8697, 0.5941, 0.1134], ["Ta", 0.8431, 0.4886, 0.7153], ["O", 0.4905, 0.3677, 0.8987], ["O", 0.7499, 0.7487, 0.7982], ["Zr", 0.6975, 0.7717, 0.6077], ["O", 0.5384, 0.6863, 0.6905], ["O", 0.3108, 0.7907, 0.8235], ["Zr", 0.5955, 0.339, 0.749], ["O", 0.0284, 0.6559, 0.5594], ["O", 0.1701, 0.7512, 0.0272], ["O", 0.3259, 0.0825, 0.3637], ["O", 0.8443, 0.0266, 0.8091], ["O", 0.1496, 0.811, 0.4008], ["Zr", 0.0293, 0.8266, 0.5685], ["O", 0.2174, 0.5893, 0.8247], ["O", 0.077, 0.1914, 0.0525], ["O", 0.4175, 0.8828, 0.3858], ["O", 0.633, 0.5177, 0.4195], ["Zr", 0.389, 0.7367, 0.0442], ["Ta", 0.0846, 0.3379, 0.1487], ["Zr", 0.3298, 0.4507, 0.904], ["O", 0.3978, 0.3611, 0.4698], ["O", 0.0105, 0.2644, 0.2811], ["O", 0.8051, 0.9252, 0.0422], ["O", 0.5067, 0.4165, 0.2553], ["Ta", 0.8007, 0.9087, 0.2048], ["Zr", 0.9061, 0.1703, 0.3871], ["O", 0.1827, 0.0379, 0.8409], ["Ta", 0.8113, 0.4701, 0.4381], ["O", 0.6044, 0.0461, 0.9526], ["Ta", 0.3098, 0.3383, 0.623], ["Ta", 0.6273, 0.6543, 0.8788], ["O", 0.764, 0.7445, 0.2134], ["Ta", 0.1201, 0.5431, 0.4754], ["Ta", 0.1642, 0.2033, 0.9033], ["O", 0.1457, 0.9594, 0.6106], ["Ta", 0.2778, 0.9362, 0.7406], ["Ta", 0.502, 0.0317, 0.3338], ["Ta", 0.8574, 0.1708, 0.739], ["O", 0.3522, 0.0312, 0.6079], ["O", 0.627, 0.9355, 0.2561], ["O", 0.2486, 0.3096, 0.7872], ["O", 0.8237, 0.0562, 0.288], ["Ta", 0.3273, 0.7533, 0.4239], ["O", 0.4259, 0.0024, 0.8084], ["O", 0.3899, 0.4741, 0.7048], ["Zr", 0.715, 0.9235, 0.8803], ["O", 0.2742, 0.625, 0.5634], ["O", 0.0623, 0.8006, 0.758], ["O", 0.6484, 0.7553, 0.4334], ["O", 0.3475, 0.808, 0.6036], ["Ta", 0.3657, 0.6611, 0.7105], ["O", 0.2025, 0.2138, 0.5603], ["O", 0.0153, 0.2096, 0.8018], ["O", 0.9804, 0.4916, 0.3843], ["O", 0.4488, 0.6148, 0.8888], ["O", 0.8778, 0.1522, 0.5746], ["O", 0.8542, 0.8515, 0.5608], ["O", 0.5707, 0.0358, 0.5041], ["O", 0.9009, 0.4015, 0.5794], ["O", 0.9844, 0.882, 0.2159], ["O", 0.027, 0.6488, 0.2148], ["O", 0.9463, 0.6975, 0.987], ["O", 0.0555, 0.0622, 0.4128], ["O", 0.1855, 0.3636, 0.9916]]}, "run_times": ["r²SCAN and HSE06 on the channel's crystal in our DFT code (8 atoms): 40 s on 16 vCPUs (AMD EPYC).", "melt, quench and vibrations of the glass with PET-MAD, 6 runs (97 atoms): 1,960 to 2,048 s each on 4 vCPUs (AMD EPYC).", "r²SCAN relaxation of the glass in our DFT code, 6 runs (97 atoms): 258 to 1,275 s each on 16 vCPUs (AMD EPYC, Intel Xeon).", "levels of the glass in our DFT code, once with HSE06 and twice with dielectric-dependent PBE0, 6 runs (97 atoms): 197 to 772 s each on 16 vCPUs (AMD EPYC, Intel Xeon).", "melt and quench of the insulator on the channel with PET-MAD, 10 runs (218 atoms): 694 to 1,165 s each on 16 vCPUs (AMD EPYC, Intel Xeon).", "r²SCAN relaxation of the stack in our DFT code, 10 runs (218 atoms): 186 to 633 s each on 16 vCPUs (AMD EPYC, Intel Xeon)."]}